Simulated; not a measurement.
{"formula": "C7H6K3N3O4PbS3", "space_group": "P2_1/m", "property": "refractive index and optical absorption", "method": {"name": "r²SCAN with spin–orbit coupling, by independent particles, with the shift that would give HSE06's gap without the coupling, and without excitons, local fields or phonons", "program": "dft", "known_error": "In our tests it missed 15 measured gaps of compounds of Tl, Pb or Bi by 0.4 eV on average, mostly too low, and eight refractive indices were 4% too high."}, "notes": ["Each transition is smeared by 0.1 eV, which limits how well an onset is placed.", "Local fields, which are strong in a molecule or a molecular ion, would lower the index most along its bonds, and can halve the birefringence, though they hardly changed a carbonate's.", "The remaining notes are on the crystal's structure and ground state.", "The gap in r²SCAN+rVV10 is typically 20 to 30% too narrow, by our tests.", "With spin–orbit coupling a gap in r²SCAN+rVV10 is usually too narrow, so it needn't be nearer the real one than the gap without."], "caution": "The crystal's structure or ground state is in some doubt; see the notes after the results.", "structure": {"cell": {"a": 6.183, "b": 18.897, "c": 7.53, "beta": 106.69}, "sites": [["K", "2e", 0.2671, 0.25, 0.0715], ["K", "4f", 0.3692, 0.0925, 0.3952], ["Pb", "2e", 0.9353, 0.25, 0.4477], ["C", "2e", 0.4892, 0.25, 0.6196], ["C", "4f", 0.0533, 0.5784, 0.3389], ["C", "4f", 0.2074, 0.6362, 0.8236], ["C", "4f", 0.2419, 0.5691, 0.9342], ["O", "4f", 0.0117, 0.6648, 0.7777], ["O", "4f", 0.3672, 0.6622, 0.7724], ["N", "2e", 0.3583, 0.25, 0.4692], ["N", "4f", 0.2157, 0.5438, 0.3988], ["H", "4f", 0.1011, 0.5588, 0.99], ["H", "4f", 0.2571, 0.5254, 0.8431], ["H", "4f", 0.3989, 0.5721, 0.0465], ["S", "2e", 0.6656, 0.25, 0.824], ["S", "4f", 0.1757, 0.1256, 0.744]], "relaxed_in": "r²SCAN+rVV10", "starting_structure": "a measured one from the Crystallography Open Database"}, "values": {"refractive_index_at_long_wavelengths": 1.77, "electronic_permittivity": 3.14, "refractive_index_at_589_nm": 1.82, "refractive_index_at_589_nm_by_polarisation": {"at 24° from c": 1.69, "along b": 1.78, "at 40° from a": 1.97}, "birefringence_at_long_wavelengths": 0.252, "birefringence_at_589_nm": 0.284, "abbe_number": 23, "onset_of_direct_absorption_at_1_per_μm_eV": 4.29, "onset_above_band_gap_eV": 0.03, "onset_of_direct_absorption_at_10_per_μm_eV": 4.47, "direct_absorption_at_589_nm_per_μm": 0, "efficiency_of_an_ideal_solar_cell_0.5_μm_thick_by_direct_absorption_percent": 0.0}, "ground_state": {"method": "r²SCAN+rVV10", "program": "dft", "energy_above_hull_meV_per_atom": 142, "magnetic_order": "none"}, "notes_on_the_results": {"notes": ["Every transition is moved up by 0.67 eV, which without the coupling would make the least direct gap 4.74 eV, as in HSE06. The coupling narrows r²SCAN's least direct gap by 0.45 eV, to 3.62 eV, which the shift makes 4.29 eV. It narrows r²SCAN's band gap by 0.45 eV, and the same change turns the 4.72 eV in HSE06 into 4.27 eV.", "The polarisations' onsets lie close together: their spread, from where one reaches 1 per μm to where all do, is 0.04 eV.", "Up to 11 eV, the mean ε₂, smoothed by 0.1 eV, has peaks of 1.7 at 5.0 eV, 5.7 at 6.5 eV and 2.1 at 9.9 eV.", "Without the coupling, by the same functional and shift, absorption would reach 1 per μm at 4.77 eV, which is 0.05 eV above its band gap of 4.72 eV; the spread between polarisations would be 0.32 eV; the index at 589 nm would be 1.80; the Abbe number would be 25.3; a film's efficiency would be 0.0%.", "The remaining notes are on the crystal's structure and ground state.", "The ground state's band edges weren't searched for again with spin–orbit coupling, so its gap with that may be too wide."]}, "run_times": {"this_property": ["r²SCAN single point, 2 runs (54 atoms): 10 s (12 k-points) and 24 s (60 k-points) on 16 vCPUs (AMD EPYC).", "r²SCAN single point with band energies, 3 runs (54 atoms, 12 k-points): from 29 s (bands at 42 k-points) to 30 s (bands at 46 k-points) on 16 vCPUs (AMD EPYC), summing to 88 s.", "HSE06 single point with band energies (54 atoms, 9 k-points, bands at 9 k-points): 41 s on 32 vCPUs (AMD EPYC).", "r²SCAN+SOC single point with band energies (54 atoms, 12 k-points, with a search for the band edges over many further k-points): 40 s on 16 vCPUs (AMD EPYC).", "r²SCAN+SOC single point with independent-particle optics (54 atoms, 20 k-points, 160-point k-mesh for the optics, 610 bands): 12 min on 16 vCPUs (AMD EPYC).", "r²SCAN single point with independent-particle optics, 2 runs (54 atoms, 20 k-points, 305 bands): 60 s (k·p interpolation between the k-points) and 1.8 min (160-point k-mesh for the optics) on 16 vCPUs (AMD EPYC).", "Together these used 5.1 vCPU-hours."]}}